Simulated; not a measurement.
{"fragment": "AlH(CH3)", "formula": "AlCH4", "face": "NiAl(110)", "about": "Part of a network of reactions for the thermal atomic layer deposition of NiAl on itself. The slab was cut from the crystal at rev-vdW-DF2's lattice (a = 2.881 Å), and is 6.2 Å thick, with its lowest 50% of atoms held and Al and Ni outermost. In rev-vdW-DF2 it had the lowest surface energy of 8 endings of 5 low-index faces that aren't polar, each in its smallest cell, at chemical potentials midway between those of the film's equilibria with its two neighbouring solids. In rev-vdW-DF2's tests of this slab with Cl, CO and an adatom, a finer k-mesh than the energies' moved an energy of adsorption by up to 0.02 eV (1.2%), a wider cell (where the site was the same) by 0.01 eV (1.1%), and more held layers by 0.04 eV (2.9%), where the percentages are of those energies' mean size.", "method": "Plane-wave PAW DFT. rev-vdW-DF2 made the structures and vibrations, from starts that learned potentials proposed, and r²SCAN+rVV10, optB88-vdW and RPBE are single points on those structures. optB88-vdW is close kin to rev-vdW-DF2, so their agreement shows little, and RPBE has no dispersion, so it binds large fragments too weakly. A star marks what is adsorbed. Each fragment is alone in its cell on a clean face, where a film that grows is crowded and rough. Energies are electronic, with no zero-point energy unless they say so. The slab is Al32Ni32, with its lowest 32 atoms held, in a cell of 0.94 nm² by 22.5 Å, with a dipole correction. Its k-mesh is 2×2 shifted for structures and 3×3 for energies, which are extrapolated from a Gaussian smearing of 0.2 eV. Each energy had a search for lower electronic states. rev-vdW-DF2's also tested for a magnet, and the other methods have spin only where it found one. Free molecules and solids were relaxed in rev-vdW-DF2 too, in cells and meshes of their own, and each method has one cutoff for them and the slab. Atoms count as bonded within 1.22 times the sum of their covalent radii plus 0.1 Å, and hollows of different stacking aren't told apart. Wavenumbers are with the slab held still, so by the reduced mass the stretch of a bond to one of its atoms is too low, by up to about half where that atom is much the lighter.", "search": "The learned potential PET-MAD relaxed 40 starts, which were made by docking it at random sites. It then tried 16 changes to the lowest. Another learned potential relaxed 96 more starts. DFT relaxed 2 of the proposed structures.", "known_errors": ["Against 9 binding energies of H, O and small molecules on Ru, Rh and Ir, derived from measurements, the mean absolute error was 0.33 eV (29% of the mean size) in rev-vdW-DF2, 0.49 (43%) in r²SCAN+rVV10, 0.33 (29%) in optB88-vdW and 0.29 (25%) in RPBE. In rev-vdW-DF2, all of them were too strong. RPBE's error is mostly that of NH₃ and two alkanes, which it binds too weakly or not at all. In rev-vdW-DF2, 7 differences between them of over 0.2 eV (0.61 on average) were 25% off, and 100% had the right sign. So rev-vdW-DF2 missed our pass mark (0.2 eV and 25%, with differences under 50% off and 85% right in sign). Trends between faces are barely tested. No measured case had a halogen, a precursor or a large ligand, or was on Mo or a compound.", "In all 26 whole reactions that were checked against tabulated enthalpies (of metal halides, carbonyls and RuO₄), all four methods put the way from the gaseous precursor to the film too far uphill, by a mean 1.6 to 1.9 eV a molecule (47% to 57% of the mean size). Their spread doesn't show this error, and how it's shared among the steps is unknown.", "A random 75 early fragments were searched again, about three times as hard and from another seed. In rev-vdW-DF2 that found a state over 0.1 eV lower (3% of a mean formation energy) in 6 of them, by at most 0.8 eV. The larger ones among them had had about 50 to 65 starts on PET-MAD, where later ones have 112."], "first_starts_that_became_something_else_on_PET-MAD": {"Al(CH3)* + H*": 6}, "formation_energy_eV": {"reaction": "Al(solid) + CH4(g) → AlH(CH3)*", "rev-vdW-DF2": -0.49, "r²SCAN+rVV10": -0.67, "optB88-vdW": -0.54, "RPBE": -0.11, "range": "0.56 eV, 124% of their mean size (0.18 eV without RPBE)", "signs": "agree"}, "in_rev-vdW-DF2": {"bonded": "Al to 2 Al and 2 Ni; H to 1 Ni", "bonds_to_the_slab_Å": {"Al1–Ni(s)": [2.35, 2.4], "Al1–Al(s)": [2.83, 2.83], "H6–Ni(s)": [1.55]}, "own_bonds_Å": {"Al1–C2": 1.96, "C2–H3": 1.1, "C2–H4": 1.1, "C2–H5": 1.1, "Al1–H6": 1.87}, "bader_charge_e": 0.61, "bader_charges_e": {"Al1": 1.76, "C2": -0.73, "H3": 0.01, "H4": 0.01, "H5": 0.01, "H6": -0.45}, "work_function_eV": {"clean": 4.89, "with_it": 4.56}, "d_band_centre_of_the_bonded_atoms_when_clean_eV": -1.53, "largest_move_of_a_slab_atom_Å": 0.23, "wavenumbers_cm-1": "42 63 85 145 180 236 281 623 641 651 858 1170 1394 1399 1622 2941 3014 3027", "poses_and_their_eV_above_it_on_the_structures_mesh": [["Al to 2 Al and 2 Ni; H to 1 Ni", 0.0], ["Al to 2 Al and 2 Ni; H to 1 Al", 0.14]], "structure_Å": "Al1 0.00 0.00 1.83; C2 0.15 0.20 3.77; H3 -0.84 0.36 4.22; H4 0.80 1.06 4.03; H5 0.59 -0.70 4.22; H6 -1.08 -1.51 1.59; Al(s) 1.65 -1.32 -0.05; Al(s) -1.80 1.12 -0.05; Ni(s) -0.94 -1.31 0.05; Ni(s) 0.75 1.06 -0.13"}, "run_times": ["a search for a fragment's poses with the learned potential PET-MAD (70 atoms): 159 s on 16 vCPUs (AMD EPYC).", "relaxations with a learned potential, and not DFT (70 atoms): 14 s on one shared H100.", "rev-vdW-DF2 relaxation of a slab, 3 runs (64 to 70 atoms): 23 to 54 s each on 16 vCPUs (AMD EPYC).", "rev-vdW-DF2 single point on a slab, with a search for lower electronic states, 3 runs (64 to 70 atoms): 11 to 204 s each on 16 vCPUs (AMD EPYC).", "r²SCAN+rVV10 single point on a slab, with a search for lower electronic states, 2 runs (64 to 70 atoms): 71 to 120 s each on 16 vCPUs (AMD EPYC).", "optB88-vdW single point on a slab, with a search for lower electronic states, 2 runs (64 to 70 atoms): 18 to 35 s each on 16 vCPUs (AMD EPYC).", "RPBE single point on a slab, with a search for lower electronic states, 2 runs (64 to 70 atoms): 17 to 33 s each on 16 vCPUs (AMD EPYC).", "rev-vdW-DF2 force constants of an adsorbate by finite differences in the DFT code (70 atoms): 324 s on 16 vCPUs (AMD EPYC)."]}